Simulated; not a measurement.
{"formula": "V4Cr3Rh", "space_group": "P4/mmm", "property": "orbital make-up of the electronic states", "method": {"name": "r²SCAN, with Löwdin's projections of the states", "program": "our DFT code", "known_error": "In our tests on 61 crystals, our DFT code and VASP agreed within 0.05 eV on a centre and 1 point on a share nine times in ten, but another choice of orbitals often changes a share by 10 to 60% of itself, and typically moves a centre by 0.1 eV, or by 0.3 for an early metal's d and 0.7 for a metal's p."}, "notes": ["Our DFT code projects the states on free atoms' orbitals, made orthogonal by Löwdin's method, and our own script averages over energy, so counts and shares are approximate.", "A shell's centre is the mean energy of the middle 80% of its filled states, over all its element's atoms, and its marks are the means around their 10% and 90% points. Its count includes its share of the bonds, so a formally empty shell has one too.", "Energies are from the Fermi level, and states are counted down to −12 eV, or −17 for V 3d and Cr 3d. A shell may have gaps between its marks, so its centre is a mean and needn't be a level. Weight in a distant band can pull a mark far out, and the centre too.", "Densities of states are of both spins, and are converged to about 5%, except beside narrow peaks and in dips. Those at the Fermi level are averaged over about 0.1 eV, so beside a steep edge they take in its tail.", "The rest of the states lies in shells that aren't named, such as most elements' outer s, or in no orbital, as between the atoms. Most metals' empty p shells aren't projected on, so their neighbours' counts and shares take in part of that weight.", "The remaining notes are on the crystal's structure and ground state.", "r²SCAN puts the magnetic metals Cr, Fe and Co too low in energy beside many of their compounds, so one that has been made can seem unstable, most of all where that element is among its competing phases.", "r²SCAN can give a metal moments that are too large, or that the real one lacks, and can choose the wrong order."], "values": {"filled_shells": {"V 3d": {"electrons_per_atom": 3.9, "centre_eV": -1.91, "lower_mark_eV": -4.0, "upper_mark_eV": -0.6}, "Cr 3d": {"electrons_per_atom": 5.2, "centre_eV": -1.84, "lower_mark_eV": -3.6, "upper_mark_eV": -0.7}, "Rh 4d": {"electrons_per_atom": 8.2, "centre_eV": -3.94, "lower_mark_eV": -4.8, "upper_mark_eV": -2.0}}, "states_at_the_fermi_level_per_eV_per_atom": 0.43, "mean_states_per_eV_per_atom_in_ranges_from_the_fermi_level": {"−1.5 to 0 eV": 1.25, "−0.3 to 0 eV": 0.45, "0 to 0.3 eV": 0.49, "0 to 1.5 eV": 0.88}, "shares_at_the_fermi_level_percent": {"V 3d": 58, "Cr 3d": 18, "Rh 4d": 8, "the rest": 16}, "states_at_the_fermi_level_per_eV_per_atom_of_its_element": {"V 3d": 0.49, "Cr 3d": 0.2, "Rh 4d": 0.27}}, "structure": {"cell": {"a": 4.177, "c": 5.923}, "sites": [["V", "4i", 0, 0.5, 0.2433], ["Cr", "1a", 0, 0, 0], ["Cr", "1b", 0, 0, 0.5], ["Cr", "1c", 0.5, 0.5, 0], ["Rh", "1d", 0.5, 0.5, 0.5]], "relaxed_in": "r²SCAN", "starting_structure": "a calculated one from the Alexandria database"}, "ground_state": {"method": "r²SCAN", "program": "our DFT code", "energy_above_hull_meV_per_atom": 35, "magnetic_order": "ferrimagnetic"}, "notes_on_the_results": {"notes": ["Within 1.5 eV of the Fermi level the density of states, per eV and atom and averaged over about 0.1 eV, is highest (1.87) at −1.45 eV. It stays above half of that from −2.63 to −0.48 eV, which reaches beyond those 1.5 eV. Within 1.5 eV of the Fermi level it is lowest (0.41) at −0.05 eV."]}, "run_times": {"this_property": ["Our DFT code, r²SCAN single point with density of states (8 atoms, 486 k-points, 2,816-point k-mesh for the density of states, spin-polarised): 35 s on 16 vCPUs (AMD EPYC)."]}}